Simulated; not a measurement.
{"formula": "Sr3Mg2Ga4", "space_group": "C2/m", "property": "optical response and colour of a metal", "method": {"name": "r²SCAN", "program": "dft", "known_error": "In our tests on 21 metals, its reflectance near 633 nm missed the measured one by 4 percentage points in the median, but by 19 to 28 in copper, TiN and AuAl₂, and in an earlier test by 38 in VN."}, "notes": ["The spectrum is that of independent particles, without local fields or spin–orbit coupling. The free electrons' damping isn't calculated, but taken as 0.1 eV. The transitions between bands are smeared by 0.1 eV, and their lifetimes, which would smooth peaks and dips, are left out.", "A reflectance is a flat surface's at normal incidence, and the colour is that of its mirror reflection in daylight. They and ε are means over polarisations. The film is free-standing and has that mean ε, and the sunlight is AM1.5G. The sphere is far smaller than the wavelength, and a value for a range is a mean over photon energy.", "The lowest plasmon is taken as the first energy at which ε₁ rises through zero with an ε₂ under 2, or under 5 if that zero is sharp. The strongest peak of energy loss can lie far higher. Over 8 eV ε₁ often grazes zero, so the plasmon can be many eV wide, and another zero could have counted. Its energy hasn't been tested against measurement."], "structure": {"cell": {"a": 11.931, "b": 4.616, "c": 9.252, "beta": 107.09}, "sites": [["Sr", "2a", 0, 0, 0], ["Sr", "4i", 0.3743, 0, 0.3042], ["Mg", "4i", 0.3229, 0, 0.654], ["Ga", "4i", 0.0821, 0, 0.4262], ["Ga", "4i", 0.2691, 0, 0.9381]], "relaxed_in": "r²SCAN", "starting_structure": "a calculated one from the Alexandria database"}, "values": {"unscreened_plasma_energy_of_free_electrons_eV": 3.18, "least_unscreened_plasma_energy_over_polarisations_eV": 2.44, "polarisation_of_plasmon_and_onset": "in the direction in which the crystal conducts best", "lowest_plasmon_eV": 11.16, "interband_onset_eV": null, "reflectance_percent": {"450 nm": 53, "550 nm": 56, "633 nm": 53, "650 nm": 53}, "permittivity_at_633_nm": {"ε1": 0.69, "ε2": 21}, "interband_ε2": {"0.5 eV": 39, "0.75 eV": 27, "1 eV": 26, "1.25 eV": 20, "1.5 eV": 18, "2 eV": 21, "3 eV": 10, "5 eV": 3.9}, "colour_CIELAB": {"L*": 80, "a*": -3, "b*": 3, "C*": 4}, "sunlight_absorbed_by_an_opaque_piece_percent": 44, "daylight_through_a_10_nm_film_percent": 25, "width_of_hyperbolic_range_eV": 0.0, "absorption_of_a_small_sphere_in_water_um2_per_um3": {"400 to 700 nm": 19, "700 to 1350 nm": 6.7}, "mean_interband_ε2_from_800_to_2500_nm": 25}, "ground_state": {"method": "r²SCAN", "program": "dft", "energy_above_hull_meV_per_atom": 56, "magnetic_order": "none"}, "notes_on_the_results": {"notes": ["The free electrons' plasma energy is 3.18 eV (3.5 at 23° from a, 3.4 along b and 2.4 at 40° from c). The plasmon is given for light polarised in the direction in which the crystal conducts best. That polarisation's ε₁ first rises through zero at 1.39 eV, but with an ε₂ of 18 that is too damped to count as a plasmon. The lowest zero that is sharp, or has little loss, is the plasmon at 11.16 eV.", "For light polarised in the direction in which the crystal conducts best, the ε₂ of the transitions between bands is already over 1 at 0.3 eV, the lowest energy that is looked at, so no onset is given. A clear window, in which it stays under 1 just above the plasmon, is looked for only where the plasmon lies under 5 eV.", "At 633 nm, by axis, ε is −1.6 + 16i along b, −0.23 + 23i at 7° from a and 3.9 + 24i nearly perpendicular to the ab plane. Depending on the polarisation, the reflectance runs from 47 to 60%, a contrast of 13 points.", "The absorption of a small sphere of it in water has no strong, clear peak between 0.5 and 5 eV, but rises to 122 μm² per μm³ by 5 eV. The sphere's plasmon needs ε₁ near −3.5 and a small ε₂.", "From 1.06 eV to 2.29 eV, ε₁ is negative for one polarisation and positive for another. But to count as hyperbolic it has to be larger in size than ε₂ in both, and no such range is 0.05 eV wide. Within that stretch it comes nearest at 1.72 eV, where ε is −3.5 + 18i along b and 11 + 20i at 18° from c."]}, "run_times": {"this_property": ["r²SCAN single point with independent-particle optics (9 atoms, 240 k-points, 120-point k-mesh for the optics, 134 bands, k·p interpolation between the k-points): 2.0 min on 4 vCPUs (AMD EPYC)."]}}